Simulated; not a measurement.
{"formula": "CoCu2Al7", "space_group": "P4/mnc", "property": "dilute substitutional solute", "of": {"solute": "Si"}, "method": {"name": "r²SCAN supercell, relaxed in a fixed cell and corrected for its strain", "program": "dft", "known_error": "In pure non-magnetic metals, plain r²SCAN missed 22 measured heats of solution by 0.13 eV on average and up to 0.5, 32 changes of volume by 0.6 Å³ and up to 3.8, with transition metals' the worst, and 18 bindings with a vacancy by 0.07 eV and up to 0.2, and all three heats at saturation were 0.3 to 0.7 eV too high; no compound was checked."}, "notes": ["One atom of Si took the place of one of Al or Cu or Co in a supercell of 80 atoms that repeats every 8.8 Å, and the atoms were relaxed in the fixed cell. Each of five unlike sites was calculated.", "An element's sites are numbered in the order in which the structure lists them.", "The remaining notes are on the crystal's structure and ground state.", "r²SCAN puts the magnetic metals Cr, Fe and Co too low in energy beside many of their compounds, so one that has been made can seem unstable, most of all where that element is among its competing phases."], "structure": {"cell": {"a": 6.254, "c": 14.605}, "sites": [["Co", "4e", 0, 0, 0.2018], ["Cu", "8h", 0.2282, 0.409, 0], ["Al", "4e", 0, 0, 0.3683], ["Al", "8g", 0.3442, 0.8442, 0.25], ["Al", "16i", 0.0867, 0.7042, 0.0999]], "relaxed_in": "r²SCAN", "starting_structure": "a calculated one from the Materials Project"}, "values": {"replaces": "Al", "site": ["Al", "8g", 0.3442, 0.8442, 0.25], "heat_of_solution_from_its_element_eV": 0.45, "chemical_potential_of_the_replaced_atom_for_that_heat_from_its_element_eV": -0.07, "heat_of_solution_at_saturation_eV": 0.47, "change_of_volume_Å3_per_solute_atom": -2.9}, "ground_state": {"method": "r²SCAN", "program": "dft", "energy_above_hull_meV_per_atom": 10, "magnetic_order": "none"}, "notes_on_the_results": {"notes": ["Its heat of solution on Al2 is 0.45 eV, counted from Si (space group Fd-3m). That is for the growth of the host that favours the solute most, with a chemical potential, counted from the element at 0 K, of −0.07 eV for Al, in equilibrium with solid CoAl₃ (structure by analogy) and solid Co₂Al₅ from the Materials Project. The heat would be 0.57 eV on Al3, 0.72 eV on Al1, 0.96 eV on Cu and 2.57 eV on Co, in the growth that favours each. So those differences needn't be site preferences. The Si prefers the site of Al2 to that of Cu by 0.53 eV where the host is grown poorest in Al, and the site of Al2 to that of Cu by 0.50 eV where it is poorest in Cu or Co. At saturation the heat on Al2 is 0.47 eV, with chemical potentials, counted from the elements at 0 K, of −0.01 eV for Si and −0.06 eV for Al, in equilibrium with solid CoAl₃ (structure by analogy), solid Co₂Al₉ from the Materials Project and solid Co₆Al₁₁Si₆. That heat depends on how stable solid CoAl₃ really is, for which only a predicted structure was used. The higher the heat at saturation, the less dissolves.", "With the Si on Al2, relaxing moves the nearest atoms: 2 Co by 0.08 Å inwards; 7 Al by 0.02 Å inwards on average. The Si ends 0.09 Å off the site, and as nearest neighbours has 2 Co at 2.42 Å and 7 Al at 2.64 to 2.96 Å. By the cell's stress and the host's bulk modulus, each atom of Si would shrink the crystal by 2.9 Å³, or 21% of a mean atom's volume. This state has no moments, and no run started with one on the solute.", "On Al3 the Si would change the volume by −2.6 Å³, and has 1 Co at 2.35 Å, 3 Cu at 2.49 Å and 7 Al at 2.66 to 2.94 Å. On Al1 it would change the volume by −2.5 Å³, and has 1 Co at 2.33 Å and 4 Cu at 2.60 Å. On Cu it would change the volume by +4.0 Å³, and has 2 Cu at 2.42 to 2.44 Å and 8 Al at 2.57 to 2.68 Å. On Co it would change the volume by +10.4 Å³, and has 9 Al at 2.45 to 2.61 Å.", "No site between the atoms was calculated. Each cell was relaxed again after the Si had been pushed 0.3 Å off its place, so that no symmetry could hold it. That gained no more than 0.02 eV. A lower form may still have been missed. Zero-point motion and the entropy of vibrations are left out."]}, "run_times": {"this_property": ["Choice of a supercell: 3 s on 16 vCPUs (AMD EPYC).", "r²SCAN single point, 13 runs: from 25 s (40 atoms, 256 k-points) to 4.7 min (80 atoms, 128 k-points) on 16 vCPUs, summing to 20 min.", "r²SCAN relaxation in a fixed cell, 15 runs (80 atoms, 18 k-points): from 33 s (4 steps) to 2.5 min (6 steps) on 16 vCPUs, summing to 16 min.", "Together these used 9.6 vCPU-hours.", "Its runs, timed or not, include those on the perfect crystal, but not any shared ones behind its elements' energies and its competing phases."]}}